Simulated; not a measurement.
{"formula": "Hg3AsSe4Br", "space_group": "P6_3mc", "property": "phonon spectrum", "method": {"name": "harmonic phonons by finite displacements in r²SCAN+rVV10", "program": "The DFT code for the forces and phonopy 4.13 for the interpolation, with our own scripts for the force constants and sums", "known_error": "In our tests of r²SCAN on insulators without moments, the highest optical frequency at Γ, without any longitudinal shift, was typically 1.3% from the measured one (91 crystals) and the entropy at 298 K 1.2% (62), with nine in ten within about 6 and 4%, but one soft polar mode was 30% too low."}, "notes": ["The force constants are from frozen waves at 4 distinct wavevectors, on a superlattice that is at least 15 Å across.", "The LO–TO splitting is from Born charges and ε∞ found by perturbation theory with r²SCAN.", "The sums over the modes are given whether or not the crystal survives to each temperature, and leave out anharmonicity and thermal expansion.", "An instability between the calculated wavevectors could be missed, as could a weak one to a uniform strain.", "The Debye temperature is that of a Debye spectrum with the same mean frequency, and can lie far from the usual one, which rests on the sound waves.", "The dispersion's lines are in the reciprocal axes of the conventional cell, and run from Γ up to the wave that doubles the primitive cell. A point with * is interpolated, which is least sure for the lowest branches, and can make a real mode imaginary. At ζ = 0 the longitudinal modes have their shift for that direction.", "The values leave out spin–orbit coupling.", "The remaining notes are on the crystal's structure and ground state.", "The gap in r²SCAN+rVV10 is typically 20 to 30% too narrow, by our tests."], "values": {"has_imaginary_modes": false, "highest_frequency_cm-1": 275, "optical_frequencies_at_gamma_cm-1": [20, 20, 24, 24, 25, 27, 34, 34, 46, 48, 48, 49, 49, 57, 58, 58, 62, 62, 68, 78, 78, 80, 80, 83, 83, 95, 108, 139, 139, 139, 139, 147, 148, 163, 168, 170, 170, 172, 172, 180, 180, 181, 181, 191, 195, 235, 235, 236, 236, 271, 275], "frequencies_at_zone_boundary_cm-1": {"A": [18, 18, 18, 18, 26, 26, 26, 26, 26, 26, 32, 32, 48, 48, 48, 48, 61, 61, 61, 61, 71, 71, 78, 78, 79, 79, 79, 79, 108, 108, 139, 139, 139, 139, 148, 148, 166, 166, 171, 171, 171, 171, 180, 180, 180, 180, 195, 195, 236, 236, 236, 236, 273, 273], "M": [20, 20, 22, 24, 29, 30, 30, 32, 35, 36, 43, 44, 47, 47, 50, 54, 58, 61, 62, 66, 71, 73, 74, 76, 79, 80, 83, 85, 95, 95, 144, 144, 146, 146, 147, 148, 167, 169, 169, 171, 176, 177, 183, 183, 185, 185, 187, 188, 235, 235, 243, 246, 266, 266], "L": [21, 21, 27, 27, 28, 28, 30, 30, 34, 34, 45, 45, 46, 46, 53, 53, 61, 61, 64, 64, 71, 71, 77, 77, 78, 78, 81, 81, 97, 97, 144, 144, 147, 147, 147, 147, 168, 168, 170, 170, 176, 176, 183, 183, 184, 184, 188, 188, 235, 235, 245, 245, 266, 266]}, "dispersion_cm-1": {"(ζ, 0, 0)": {"ζ = 0": [0, 0, 0, 20, 20, 24, 25, 26, 27, 34, 34, 46, 48, 48, 49, 49, 57, 58, 58, 62, 65, 68, 78, 80, 80, 83, 83, 86, 95, 108, 139, 139, 139, 147, 148, 152, 163, 168, 170, 171, 172, 172, 179, 179, 181, 187, 191, 195, 235, 235, 236, 242, 271, 275], "ζ = 1/4*": [13, 17, 21, 23, 25, 29, 30, 31, 34, 34, 37, 43, 46, 47, 48, 53, 59, 59, 61, 64, 67, 72, 77, 77, 78, 80, 83, 86, 95, 102, 141, 141, 145, 148, 148, 149, 166, 168, 170, 171, 172, 174, 181, 183, 183, 187, 188, 192, 235, 236, 239, 244, 269, 271], "ζ = 1/2": [20, 20, 22, 24, 29, 30, 30, 32, 35, 36, 43, 44, 47, 47, 50, 54, 58, 61, 62, 66, 71, 73, 74, 76, 79, 80, 83, 85, 95, 95, 144, 144, 146, 146, 147, 148, 167, 169, 169, 171, 176, 177, 183, 183, 185, 185, 187, 188, 235, 235, 243, 246, 266, 266]}, "(ζ, ζ, 0)": {"ζ = 0": [0, 0, 0, 20, 20, 24, 25, 26, 27, 34, 34, 46, 48, 48, 49, 49, 57, 58, 58, 62, 65, 68, 78, 80, 80, 83, 83, 86, 95, 108, 139, 139, 139, 147, 148, 152, 163, 168, 170, 171, 172, 172, 179, 179, 181, 187, 191, 195, 235, 235, 236, 242, 271, 275], "ζ = 1/3*": [19, 19, 21, 24, 27, 31, 31, 36, 36, 39, 47, 47, 47, 48, 54, 54, 57, 57, 66, 66, 67, 73, 76, 76, 77, 80, 81, 81, 94, 94, 144, 144, 146, 149, 149, 149, 166, 166, 175, 175, 175, 178, 179, 181, 181, 181, 190, 190, 236, 236, 245, 245, 264, 265], "ζ = 1/2": [20, 20, 22, 24, 29, 30, 30, 32, 35, 36, 43, 44, 47, 47, 50, 54, 58, 61, 62, 66, 71, 73, 74, 76, 79, 80, 83, 85, 95, 95, 144, 144, 146, 146, 147, 148, 167, 169, 169, 171, 176, 177, 183, 183, 185, 185, 187, 188, 235, 235, 243, 246, 266, 266]}, "(0, 0, ζ)": {"ζ = 0": [0, 0, 0, 20, 20, 24, 24, 25, 27, 34, 34, 46, 48, 48, 49, 49, 58, 58, 62, 62, 64, 68, 78, 78, 80, 80, 83, 83, 108, 108, 139, 139, 139, 139, 147, 148, 163, 168, 170, 170, 172, 172, 179, 179, 181, 181, 191, 198, 235, 235, 236, 236, 272, 275], "ζ = 1/4*": [11, 11, 17, 20, 20, 24, 24, 25, 27, 32, 32, 42, 48, 48, 49, 49, 60, 60, 62, 62, 67, 70, 78, 78, 80, 80, 81, 82, 108, 108, 139, 139, 139, 139, 147, 148, 164, 167, 170, 170, 172, 172, 180, 180, 181, 181, 192, 197, 235, 235, 236, 236, 272, 274], "ζ = 1/2": [18, 18, 18, 18, 26, 26, 26, 26, 26, 26, 32, 32, 48, 48, 48, 48, 61, 61, 61, 61, 71, 71, 78, 78, 79, 79, 79, 79, 108, 108, 139, 139, 139, 139, 148, 148, 166, 166, 171, 171, 171, 171, 180, 180, 180, 180, 195, 195, 236, 236, 236, 236, 273, 273]}}, "density_of_states": {"bin_width_cm-1": 20, "percent_of_modes": [2, 17, 12, 16, 7, 1, 0, 11, 11, 11, 0, 4, 3, 4]}, "mean_frequency_cm-1": 113, "mean_frequency_by_element_cm-1": {"Hg": 61, "As": 167, "Se": 148, "Br": 75}, "debye_temperature_of_the_mean_frequency_K": 217, "widest_gap_cm-1": 37, "branch_groups": [{"branches": 28, "range_cm-1": [0, 87], "kinetic_energy_percent": {"Hg": 54, "Se": 21, "Br": 15}}, {"branches": 2, "range_cm-1": [94, 108], "kinetic_energy_percent": {"Br": 81}}, {"branches": 6, "range_cm-1": [139, 152], "kinetic_energy_percent": {"Se": 85, "Hg": 13}}, {"branches": 12, "range_cm-1": [163, 198], "kinetic_energy_percent": {"Se": 83, "Hg": 15}}, {"branches": 4, "range_cm-1": [235, 246], "kinetic_energy_percent": {"As": 53, "Se": 47}}, {"branches": 2, "range_cm-1": [264, 275], "kinetic_energy_percent": {"As": 53, "Se": 47}}], "zero_point_energy_meV_per_atom": 21.0, "vibrational_free_energy_meV_per_atom": {"50 K": 19, "100 K": 10, "200 K": -22, "298 K": -65, "600 K": -242, "1000 K": -536}, "vibrational_entropy_J_per_K_mol_atoms": {"50 K": 11.3, "100 K": 22.6, "200 K": 37.5, "298 K": 47.0, "600 K": 64.1, "1000 K": 76.8}, "isochoric_heat_capacity_J_per_K_mol_atoms": {"50 K": 13.0, "100 K": 19.4, "200 K": 23.2, "298 K": 24.1, "600 K": 24.7, "1000 K": 24.9}, "isochoric_specific_heat_at_298_K_J_per_g_K": 0.202, "mean_on_site_force_constant_N_per_m": {"Hg": 73, "As": 158, "Se": 120, "Br": 29}, "rms_displacement_along_one_axis_at_298_K_Å": {"Hg": 0.177, "As": 0.128, "Se": 0.132, "Br": 0.154}, "rms_displacement_along_one_axis_at_0_K_Å": {"Hg": 0.047, "As": 0.046, "Se": 0.046, "Br": 0.056}, "rms_displacement_by_axis_at_298_K_Å": {"Hg": {"c": 0.224, "perpendicular to c": 0.148}, "As": {"c": 0.137, "perpendicular to c": 0.123}, "Se": {"c": 0.149, "perpendicular to c": 0.123}, "Br": {"c": 0.138, "perpendicular to c": 0.162}}}, "structure": {"cell": {"a": 7.768, "c": 9.442}, "sites": [["Hg", "6c", 0.4971, 0.5029, 0], ["As", "2a", 0, 0, 0.02], ["Se", "2b", "1/3", "2/3", 0.1422], ["Se", "6c", 0.1496, 0.8504, 0.3779], ["Br", "2b", "1/3", "2/3", 0.7182]], "relaxed_in": "r²SCAN+rVV10", "starting_structure": "a measured one from the Crystallography Open Database"}, "ground_state": {"method": "r²SCAN+rVV10", "program": "dft", "energy_above_hull_meV_per_atom": 0, "magnetic_order": "none"}, "notes_on_the_results": {"notes": ["The optical frequencies at Γ are without the shift of the longitudinal modes, which takes none above the highest.", "The zone's boundary is listed only where a wave doubles the cell. The softest mode there has 80% of its kinetic energy on Hg and 14% on Se. Hg moves furthest."]}, "run_times": {"this_property": ["r²SCAN+rVV10 single point (18 atoms, 4×4×4 k-mesh): 38 s on 4 vCPUs (AMD EPYC).", "r²SCAN+rVV10 single point, 53 runs: from 19 s (18 atoms, 4×4×4 k-mesh) to 69 s (36 atoms, 32 k-points) on 16 vCPUs, summing to 38 min.", "r²SCAN DFPT permittivity and Born charges with their ground state (18 atoms, 48 k-points, 100-point k-mesh for the density and further k-points of its own for the field's response): 75 s on 16 vCPUs (AMD EPYC).", "phonopy, phonon spectrum and thermal properties from given force constants (18 atoms): 3 s on 4 vCPUs (AMD EPYC).", "phonopy, phonon density of states from given force constants (18 atoms): 2 s on 4 vCPUs (AMD EPYC).", "phonopy, phonon dispersion from given force constants (18 atoms): 2 s on 4 vCPUs (AMD EPYC).", "Together these used 11 vCPU-hours."]}}